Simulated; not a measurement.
{"formula": "CeIn3", "space_group": "Pm-3m", "property": "relaxed structure and ground state", "method": {"name": "B3LYP", "program": "dft", "in_general": "The crystal is relaxed with density functional theory in a plane-wave PAW code, using B3LYP, a hybrid functional that was fitted to molecules, with a fifth of exact exchange, with spin. DFT starts from a learned potential's guess (PET-MAD or PET-OMat) where that lies near the starting structure, and from the starting structure too where the guess goes far. A few collinear magnetic orders are tried wherever a moment survives, and the relaxation keeps the starting symmetry unless such an order lowers it. All this is at 0 K, for perfectly ordered crystals, without zero-point energy, spin–orbit coupling, a Hubbard U or long-range dispersion forces. Here r²SCAN relaxes each crystal first and searches its magnetic orders. B3LYP then relaxes it again on a coarser k-mesh, and its energy is corrected to the usual mesh by the change that r²SCAN shows between the two. In HSE06, where we tested it, that leaves an error of about 2 meV per atom in an insulator, and up to 20 in a metal. Where both functionals give a crystal no moments and a gap of over 0.15 eV, and r²SCAN shows that the coarser mesh displaces its structure, that is corrected in the same way.", "caveats": ["Elemental Ce has several states of the f electrons in B3LYP, and we haven't checked that the lowest is found. So a formation energy is less sure than usual."]}, "notes": ["Ce's 4f electrons are in the valence. Functionals often place such levels poorly, and we haven't tested B3LYP on them.", "B3LYP began from r²SCAN's result, and ran on a coarser k-mesh. Its energy is corrected to the usual mesh by the change that r²SCAN shows between the two, which in a metal leaves it uncertain by 5 to 20 meV per atom.", "Elemental Ce has several states of the f electrons in B3LYP, and we haven't checked that the lowest is found. So a formation energy is less sure than usual."], "values": {"volume_Å3_per_atom": 27.98, "density_g_per_cm3": 7.19, "formation_energy_eV_per_atom": -0.561, "band_gap_eV": 0.0, "magnetic_order": "antiferromagnetic", "net_spin_moment_μB_per_formula_unit": 0.0, "largest_atomic_spin_moment_μB": 1.02}, "structure": {"cell": {"a": 4.819}, "sites": [["Ce", "1a", 0, 0, 0], ["In", "3c", 0, 0.5, 0.5]], "relaxed_in": "B3LYP", "starting_structure": "a measured one from the Crystallography Open Database", "before_relaxation": {"space_group": "Pm-3m", "cell": {"a": 4.691}, "sites": [["Ce", "1a", 0, 0, 0], ["In", "3c", 0, 0.5, 0.5]]}}, "measured": ["Measured at an unlisted temperature: a = 4.691 Å (Moshopoulou et al., Acta Crystallographica B, 2006; COD 2100455). The relaxed volume is 8.4% larger."], "notes_on_the_results": {"notes": ["Relaxed CeIn₃: space group Pm-3m, 4 atoms in the primitive cell, 27.98 Å³ per atom, 7.19 g/cm³", "Neighbours: Ce has 12 In at 3.41 Å [cuboctahedron]. In has 4 Ce at 3.41 Å and 8 In at 3.41 Å [cuboctahedron].", "Formation energy: −0.561 eV per atom, from double hcp Ce (space group P6_3/mmc, ferromagnetic in the lowest state that our search found in B3LYP; B3LYP puts this form 18 meV per atom lower than fcc Ce) and tetragonal In (space group I4/mmm).", "Magnetism: antiferromagnetic, with no net moment. Spins are opposed in 2/3 of the Ce–Ce pairs at 4.82 Å. The spins form alternating (110) layers, 3.4 Å apart. The moments within atomic spheres, whose radii are about 0.4 of each atom's shortest bond and so grow with it, are Ce ±1.02 μB. r²SCAN searched the magnetic orders from five collinear starts, and its best with opposed spins was then relaxed in B3LYP, as were parallel spins. In B3LYP it lies 117 meV per Ce below them, give or take 80 on these k-meshes. In r²SCAN itself, the best order with opposed spins lies 9.7 meV per Ce below parallel spins.", "The d or f electrons can settle in several states. Started with a U on them, they end 174 meV per atom lower than from the usual start, before B3LYP moves any atom, and that state is given. The U itself isn't in the result.", "This state strains the crystal by up to 0.3%, which is averaged out in the structure above.", "r²SCAN had relaxed the crystal to 25.90 Å³ per atom.", "Band gap (B3LYP): none, so it is a metal."]}, "run_times": {"this_calculation": ["r²SCAN single point, 14 runs: from 5 s (4 atoms, 500 k-points, light settings) to 99 s (8 atoms, 432 k-points, spin-polarised) on 4 vCPUs (AMD EPYC), summing to 9.5 min.", "r²SCAN relaxation (4 atoms, 500 k-points, spin-polarised, 5 steps): 42 s on 4 vCPUs (AMD EPYC).", "r²SCAN relaxation, 2 runs (spin-polarised, 4 steps): 28 s (8 atoms, 432 k-points) and 32 s (4 atoms, 2,048 k-points) on 16 vCPUs (AMD EPYC).", "B3LYP single point, 4 runs (8 atoms, 128 k-points, spin-polarised): 2.0 to 9.4 min each on 16 vCPUs, summing to 20 min.", "PBEsol+U single point, 4 runs (8 atoms, 3×3×3 k-mesh, spin-polarised): 4 to 6 s each on 4 vCPUs (AMD EPYC), summing to 19 s.", "PBEsol+U search for the lowest filling of the orbitals, 2 runs (8 atoms, 3×3×3 k-mesh, spin-polarised, light settings): 7 to 22 s each on 4 vCPUs (AMD EPYC).", "B3LYP relaxation, 2 runs (8 atoms, 128 k-points, spin-polarised, 5 steps): 7.7 to 8.8 min each on 16 vCPUs (AMD EPYC).", "Together these used 11 vCPU-hours."]}}